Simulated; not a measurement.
{"material": "amorphous La₄₀Zr₃₁Ti₂₉ oxide", "nominal_atomic_percent": {"La": 14.29, "O": 64.29, "Ti": 10.36, "Zr": 11.07}, "how_its_cells_were_made": "The learned potential PET-MAD-S 1.6 cooled 6 melts of about 98 atoms (starting temperature 4000 to 4300 K) at 88 to 95 K/ps, with its pressure corrected to DFT's, to 45% of their starting temperature, and then to 300 K in a few ps. VASP, in r²SCAN+rVV10 without spin, then relaxed each glass's atoms and volume at 0 K. Springs kept the hot anions from pairing. So fast a quench leaves more disorder than a real glass has, and the composition may really crystallise or unmix.", "cell": "Number 5 of 6. One cell's values scatter about the glass's.", "atoms_in_the_cell": {"La": 14, "O": 63, "Ti": 10, "Zr": 11}, "structure": {"method": "A learned potential's quench, last relaxed in r²SCAN+rVV10 by our DFT code.", "cubic_cell_side_angstrom": 10.956, "positions_angstrom": {"La": [[3.92, 0.16, 3.87], [2.73, 7.68, 4.42], [9.65, 2.58, 1.25], [5.69, 2.21, 6.39], [10.85, 5.44, 3.06], [3.77, 5.73, 0.82], [2.53, 7.31, 8.6], [7.88, 4.01, 9.29], [10.13, 7.14, 10.26], [8.13, 9.88, 1.3], [0.65, 0.11, 6.3], [5.3, 5.87, 6.87], [6.14, 2.37, 1.9], [2.5, 1.72, 0.8]], "O": [[3.05, 5.63, 3.14], [0.99, 5.67, 9.77], [7.2, 6.44, 8.51], [7.81, 8.98, 8.44], [0.79, 3.24, 2.18], [8.17, 1.23, 2.57], [7.19, 9.7, 3.53], [5.94, 4.36, 4.71], [10.24, 3.24, 10.11], [8.33, 4.48, 3.02], [9.62, 5.64, 1.06], [4.92, 8.27, 8.38], [4.29, 9.32, 5.27], [1.15, 9.39, 4.89], [1.7, 0.59, 2.9], [7.86, 7.64, 0.31], [3.91, 0.02, 9.87], [9.91, 10.1, 3.24], [9.87, 6.96, 7.65], [8.89, 8.67, 5.76], [5.2, 4.46, 2.19], [0.07, 0.69, 0.74], [3.63, 9.05, 2.47], [0.6, 2.45, 7.2], [7.89, 2.69, 5.27], [4.15, 0.47, 6.97], [3.33, 6.89, 6.45], [5.97, 1.28, 4.12], [10.6, 1.94, 4.5], [4.59, 0.41, 1.42], [3.21, 2.76, 8.03], [5.93, 9.61, 0.03], [6.85, 10.84, 6.2], [2.73, 3.75, 10.53], [0.82, 8.49, 9.49], [8.18, 2.11, 7.88], [7.75, 6.07, 5.72], [4.07, 5.48, 9.08], [6.36, 6.82, 2.89], [6.42, 8.01, 6.21], [9.29, 0.55, 6.09], [3.53, 2.66, 3.08], [5.99, 5.94, 0.05], [6.25, 0.24, 8.58], [9.81, 4.5, 5.29], [0.33, 6.71, 5.17], [7.61, 3.84, 0.61], [9.77, 4.33, 7.79], [4.03, 7.87, 10.85], [5.12, 2.41, 10.43], [1.94, 10.31, 8.12], [3.85, 3.96, 5.74], [2.13, 10.06, 0.51], [1.33, 4.92, 7.24], [10.29, 9.3, 0.47], [10.1, 10.8, 8.54], [0.69, 7.92, 2.67], [2.29, 1.66, 5.33], [1.43, 3.99, 4.67], [7.43, 0.91, 0.04], [1.57, 1.44, 9.58], [5.81, 3.79, 8.1], [8.98, 7.25, 3.36]], "Ti": [[1.21, 2.29, 3.76], [7.78, 4.5, 4.71], [3.93, 9.57, 0.79], [2.16, 3.39, 6.2], [3.03, 0.73, 8.5], [4.24, 3.65, 9.26], [8.12, 7.6, 7.26], [4.13, 4.25, 3.73], [10.66, 5.61, 6.63], [5.8, 0.51, 10.29]], "Zr": [[7.24, 7.83, 4.3], [9.64, 2.72, 6.43], [6.12, 7.71, 10.0], [0.63, 9.93, 2.04], [5.3, 9.65, 6.95], [7.55, 5.82, 1.49], [0.89, 3.74, 9.14], [7.92, 0.48, 4.39], [8.23, 0.06, 7.82], [0.52, 10.45, 9.92], [10.34, 8.41, 4.39]]}}, "density": {"method": "The volume that VASP's r²SCAN+rVV10 gave after the learned potential's quench.", "known_error": "It was 4% from the measured density (root mean square) in 45 oxide glasses and dense films.", "g_per_cm3": 5.6}, "thermal_conductivity": {"method": "Calculated by the harmonic theory of Allen and Feldman, in r²SCAN+rVV10 without spin, by our plane-wave PAW DFT code. That relaxed the cell's atoms again at its volume, to 0.003 eV/Å, and found its force constants by perturbation theory, at 500 eV and Γ. They were interpolated to 4×4×4 wavevectors, with the long-ranged forces of the Born charges. A mode's diffusivity sums its couplings to the others by the heat flux, and we gave that sum's delta function a Gaussian's standard deviation of 1.1 meV, which is four spacings of the lower half of the modes. The modes have Bose–Einstein statistics, and the structure is frozen at every temperature. Anharmonicity, the long free paths of sound waves, any electrons' heat and a film's interfaces are left out.", "known_error": "It usually reads low, and it failed its check on films. For about 55 bulk oxide glasses at room temperature, it gave a median 0.8 of the measured value, and 0.65 to 1.1 for eight in ten. About a quarter of those were measured as diffusivities, which we multiplied by our own heat capacities. For 19 oxide and nitride films the median was 0.8 too, but that range was 0.5 to 1.6, and it predicted the changes between one laboratory's films no better than assuming none. In–Zn and In–Ga–Zn oxides read 0.45 to 0.75, and no oxide of Hf or Zr could be checked. Other temperatures are nearly unchecked, and the cold values can be much lower still, as Si₃N₄'s was at 100 K.", "at_300_k_w_per_m_k": 0.846, "along_x_y_and_z_at_300_k_w_per_m_k": [0.834, 0.856, 0.849], "by_temperature_w_per_m_k": {"100 K": 0.417, "150 K": 0.58, "200 K": 0.701, "250 K": 0.786, "300 K": 0.846, "400 K": 0.92, "500 K": 0.961, "600 K": 0.985}}, "dielectric_response": {"method": "Perturbation theory in r²SCAN+rVV10 by our DFT code, on a shifted 2×2×2 mesh, with the ions' part from the harmonic modes at Γ. One soft mode can dominate that part in a cell.", "known_error": "These weren't themselves checked against measurements. In 356 oxide cells both constants were a median 2% above those of a method in VASP, whose static constant erred by about 25% against measured oxides. That one was 1.6 to 1.8 times too high for five of nine films with much La or Zr, and only 0.4 to 0.6 of the four highest measured constants, those of Nb₂O₅, SrTa₂O₆, LaLuO₃ and a bismuth borate.", "electronic_dielectric_constant": 4.72, "static_dielectric_constant": 28.6, "mean_born_charges_e": {"La": 4.32, "O": -2.59, "Ti": 4.64, "Zr": 5.11}}, "run_times": ["r²SCAN+rVV10 relaxation, perturbation theory with a field and Allen–Feldman sums in our DFT code (98 atoms): 557 s on 16 vCPUs (AMD EPYC)."]}